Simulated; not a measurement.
{"material": "amorphous Sb₂₇Ge₅Se₆₈", "nominal_atomic_percent": {"Ge": 5.0, "Sb": 27.0, "Se": 68.0}, "how_its_cells_were_made": "A learned potential (a NEP) cooled 6 melts of about 100 atoms (starting temperature 1200 K) at 0.7 K/ps, under 0.3 GPa, and another, PET-MAD, annealed them. VASP, in r²SCAN+rVV10 without spin, then relaxed each glass's atoms and volume at 0 K. The melts were cooled under a load, which was chosen to bring six trial glasses near their measured densities. So fast a quench leaves more disorder than a real glass has, and the composition may really crystallise or unmix.", "cell": "Number 3 of 6. One cell's values scatter about the glass's.", "atoms_in_the_cell": {"Ge": 5, "Sb": 26, "Se": 66}, "structure": {"method": "A learned potential's quench, last relaxed in r²SCAN+rVV10 by our DFT code.", "cubic_cell_side_angstrom": 14.404, "positions_angstrom": {"Ge": [[6.48, 0.42, 0.69], [3.24, 7.86, 8.7], [8.44, 7.17, 14.26], [0.92, 12.82, 14.23], [7.08, 2.89, 9.07]], "Sb": [[9.45, 7.92, 6.89], [9.94, 3.94, 6.05], [5.26, 5.24, 11.01], [6.08, 9.27, 6.55], [7.01, 11.43, 13.68], [10.73, 10.31, 13.4], [4.46, 7.73, 1.84], [1.36, 4.27, 7.36], [5.45, 3.91, 14.31], [14.25, 1.11, 12.46], [0.06, 8.32, 3.72], [8.87, 0.51, 3.7], [14.26, 7.41, 9.38], [1.39, 0.44, 3.01], [11.4, 11.33, 4.01], [2.12, 9.98, 11.33], [12.44, 1.3, 1.77], [2.4, 4.71, 3.97], [5.44, 13.2, 7.41], [1.47, 0.83, 6.85], [9.29, 0.34, 8.4], [12.96, 6.4, 1.24], [0.68, 11.51, 5.47], [5.88, 14.11, 10.98], [8.18, 7.86, 3.39], [12.28, 0.42, 5.44]], "Se": [[9.55, 5.45, 1.15], [3.82, 14.01, 9.26], [7.45, 2.05, 2.1], [10.82, 4.27, 13.82], [1.04, 6.89, 1.65], [7.47, 5.21, 8.71], [8.72, 1.88, 10.45], [5.56, 13.19, 2.19], [7.22, 4.23, 12.44], [12.56, 0.71, 10.51], [4.83, 2.94, 9.75], [7.34, 12.7, 9.17], [1.9, 2.69, 0.59], [1.9, 10.09, 3.57], [11.8, 5.78, 5.74], [12.89, 5.09, 9.91], [12.87, 9.94, 5.73], [9.26, 7.04, 12.03], [6.03, 7.14, 14.16], [12.32, 8.73, 2.21], [1.62, 13.64, 12.11], [2.65, 9.81, 13.89], [7.38, 12.77, 3.66], [0.9, 6.27, 5.85], [2.72, 13.77, 5.03], [7.8, 9.0, 8.55], [14.14, 3.54, 1.01], [10.5, 13.78, 2.06], [10.35, 12.88, 5.87], [8.76, 10.77, 11.79], [2.63, 13.18, 1.41], [0.13, 4.3, 11.31], [11.37, 2.14, 7.36], [4.24, 10.88, 7.42], [2.35, 5.77, 9.46], [11.36, 7.89, 12.58], [4.81, 5.69, 3.37], [13.1, 13.67, 14.32], [9.09, 9.29, 0.81], [11.06, 13.43, 11.17], [12.45, 10.78, 8.77], [13.74, 13.72, 7.3], [0.44, 10.5, 14.31], [0.17, 2.31, 5.21], [4.6, 7.18, 6.95], [9.09, 9.77, 4.88], [0.4, 8.01, 11.78], [9.81, 5.2, 8.47], [11.04, 3.35, 3.29], [13.71, 12.77, 3.63], [6.02, 9.32, 3.1], [3.54, 3.6, 6.1], [4.28, 8.68, 10.65], [1.07, 2.4, 10.32], [4.98, 12.0, 12.16], [10.67, 2.02, 14.28], [1.39, 9.29, 8.23], [12.86, 4.82, 3.78], [4.79, 1.37, 13.73], [7.42, 1.66, 7.06], [3.49, 4.81, 12.86], [11.88, 8.55, 9.01], [12.5, 11.56, 11.07], [7.67, 6.49, 5.56], [3.23, 2.33, 2.55], [8.06, 13.82, 13.61]]}}, "density": {"method": "The volume that VASP's r²SCAN+rVV10 gave after the learned potential's quench.", "known_error": "It was about 4% under the measured density in 32 chalcogenide glasses and films.", "g_per_cm3": 4.86}, "thermal_conductivity": {"method": "Calculated by the harmonic theory of Allen and Feldman, in r²SCAN+rVV10 without spin, by our plane-wave PAW DFT code. That relaxed the cell's atoms again at its volume, to 0.003 eV/Å, and found its force constants by perturbation theory, at 300 eV and Γ. They were interpolated to 4×4×4 wavevectors, with the long-ranged forces of the Born charges. A mode's diffusivity sums its couplings to the others by the heat flux, and we gave that sum's delta function a Gaussian's standard deviation of 0.36 meV, which is four spacings of the lower half of the modes. The modes have Bose–Einstein statistics, and the structure is frozen at every temperature. Anharmonicity, the long free paths of sound waves, any electrons' heat and a film's interfaces are left out.", "known_error": "It usually reads low, and it failed its check on changes. For about 35 chalcogenide glasses and films at room temperature, it gave a median of about 0.75 of the measured value, and 0.6 to 1.15 for eight in ten. Most bulk selenides read about 0.7, as did Ge₂Sb₂Te₅, the best-measured film, while one laboratory's films and two Te-rich glasses mostly read high. It followed the changes among bulk Ge–Ga–Se glasses, but among like tellurides it did worse than assuming none. Other temperatures are unchecked, and many such glasses soften or crystallise below 600 K.", "at_300_k_w_per_m_k": 0.148, "along_x_y_and_z_at_300_k_w_per_m_k": [0.133, 0.174, 0.138], "by_temperature_w_per_m_k": {"100 K": 0.134, "150 K": 0.142, "200 K": 0.146, "250 K": 0.147, "300 K": 0.148, "400 K": 0.149, "500 K": 0.15, "600 K": 0.15}}, "run_times": ["r²SCAN+rVV10 relaxation, perturbation theory with a field and Allen–Feldman sums in our DFT code (97 atoms): 987 s on 16 vCPUs (AMD EPYC)."]}